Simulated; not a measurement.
{"formula": "Au2Al", "space_group": "Cmc2_1", "property": "plasma frequency and Fermi velocity", "method": {"name": "r²SCAN", "program": "The DFT code and BoltzTraP2 26.3.1", "known_error": "In our tests on 28 metals, its plasma frequencies missed the measured ones by 13% in the median and were mostly too high, most of all in the magnets Fe and FeSn, at 1.7 and 2.6 times the measured."}, "notes": ["BoltzTraP2 interpolated the bands from 3375 irreducible k-points. The sums over the Fermi surface are at 300 K, without spin–orbit coupling. The plasma frequency is Drude's, unscreened. All electrons are taken to have one mean free path λ, which isn't calculated. Correlations that make electrons heavier are left out."], "values": {"plasma_frequency_eV": 3.8, "rms_fermi_velocity_1e5_m_per_s": 7.18, "resistivity_times_mean_free_path_1e-16_ohm_m2": 27.1, "lowest_plasma_frequency_eV": 3.49, "highest_plasma_frequency_eV": 4.19, "resistivity_times_mean_free_path_along_best_axis_1e-16_ohm_m2": 23.0, "resistivity_times_mean_free_path_along_worst_axis_1e-16_ohm_m2": 30.8}, "structure": {"cell": {"a": 3.305, "b": 17.685, "c": 6.892}, "sites": [["Au", "4a", 0, 0.0352, 0], ["Au", "4a", 0, 0.1781, 0.3991], ["Au", "4a", 0, 0.3287, 0.5469], ["Au", "4a", 0, 0.4108, 0.1734], ["Al", "4a", 0, 0.2088, 0.7705], ["Al", "4a", 0, 0.4412, 0.8028]], "relaxed_in": "r²SCAN", "starting_structure": "a calculated one from the Alexandria database"}, "ground_state": {"method": "r²SCAN", "program": "dft", "energy_above_hull_meV_per_atom": 4, "magnetic_order": "none"}, "notes_on_the_results": {"notes": ["The plasma frequency is 4.19 eV along a, 3.69 along b and 3.49 along c, with a root mean square of 3.80. On their own k-mesh, these sums have 0.18 states per eV and atom at the Fermi level.", "The resistivity times λ is 23.0 × 10⁻¹⁶ Ω m² along a, 28.9 along c and 30.8 along b, with a harmonic mean of 27.1."]}, "run_times": {"this_property": ["r²SCAN single point with band energies, 13 runs (12 atoms, 240 k-points): from 7 s (bands at 80 k-points) to 96 s (bands at 843 k-points) on 16 vCPUs, summing to 8.9 min.", "BoltzTraP2, band interpolation and Boltzmann transport, 4 runs (12 atoms, 7 bands): from 5 s (197 irreducible k-points) to 18 s (1,265 irreducible k-points) on 4 vCPUs (AMD EPYC), summing to 36 s.", "BoltzTraP2, band interpolation and Boltzmann transport (12 atoms, 7 bands, 3,375 irreducible k-points): 50 s on 32 vCPUs (AMD EPYC).", "Together these used 2.9 vCPU-hours."]}}